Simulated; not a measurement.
{"formula": "Ba2Mg6Ga3", "space_group": "P-62m", "property": "orbital make-up of the electronic states", "method": {"name": "r²SCAN, with Löwdin's projections of the states", "program": "our DFT code", "known_error": "In our tests on 61 crystals, our DFT code and VASP agreed within 0.05 eV on a centre and 1 point on a share nine times in ten, but another choice of orbitals often changes a share by 10 to 60% of itself, and typically moves a centre by 0.1 eV, or by 0.3 for an early metal's d and 0.7 for a metal's p."}, "notes": ["Our DFT code projects the states on free atoms' orbitals, made orthogonal by Löwdin's method, and our own script averages over energy, so counts and shares are approximate.", "A shell's centre is the mean energy of the middle 80% of its filled states, over all its element's atoms, and its marks are the means around their 10% and 90% points. Its count includes its share of the bonds, so a formally empty shell has one too.", "Energies are from the Fermi level, and states are counted down to −17 eV. A shell may have gaps between its marks, so its centre is a mean and needn't be a level. Weight in a distant band can pull a mark far out, and the centre too.", "Densities of states are of both spins, and are converged to about 5%, except beside narrow peaks and in dips. Those at the Fermi level are averaged over about 0.1 eV, so beside a steep edge they take in its tail.", "The rest of the states lies in shells that aren't named, such as most elements' outer s, or in no orbital, as between the atoms. Most metals' empty p shells aren't projected on, so their neighbours' counts and shares take in part of that weight.", "The empty d shell of Ba is projected on for the shares, and not for the counts.", "The d shell of Ba is wide enough to take in part of the neighbours' states, so its weight at the Fermi level can be too high.", "These states are calculated without spin–orbit coupling, which would split Ba 5p."], "structure": {"cell": {"a": 8.653, "c": 4.684}, "sites": [["Ba", "2c", "1/3", "2/3", 0], ["Mg", "3f", 0.2048, 0, 0], ["Mg", "3g", 0.7103, 0, 0.5], ["Ga", "3g", 0.3681, 0, 0.5]], "relaxed_in": "r²SCAN", "starting_structure": "a calculated one from the Alexandria database"}, "values": {"filled_shells": {"Ba 5p": {"electrons_per_atom": 6.0, "centre_eV": -13.61, "lower_mark_eV": -13.7, "upper_mark_eV": -13.5}, "Ga 4s": {"electrons_per_atom": 1.7, "centre_eV": -5.81, "lower_mark_eV": -6.8, "upper_mark_eV": -2.6}, "Ga 4p": {"electrons_per_atom": 3.5, "centre_eV": -1.31, "lower_mark_eV": -3.4, "upper_mark_eV": -0.2}}, "states_at_the_fermi_level_per_eV_per_atom": 0.66, "mean_states_per_eV_per_atom_in_ranges_from_the_fermi_level": {"−1.5 to 0 eV": 0.6, "−0.3 to 0 eV": 0.69, "0 to 0.3 eV": 0.55, "0 to 1.5 eV": 0.36}, "shares_at_the_fermi_level_percent": {"Ga 4p": 51, "Ba 5d": 23, "Ga 4s": 1, "the rest": 25}, "states_at_the_fermi_level_per_eV_per_atom_of_its_element": {"Ba 5d": 0.83, "Ga 4s": 0.022, "Ga 4p": 1.23}}, "ground_state": {"method": "r²SCAN", "program": "our DFT code", "energy_above_hull_meV_per_atom": 71, "magnetic_order": "none"}, "notes_on_the_results": {"notes": ["Within 1.5 eV of the Fermi level the density of states, per eV and atom and averaged over about 0.1 eV, is highest (0.93) at −0.50 eV. It stays above half of that from −0.88 to +0.23 eV. Within 1.5 eV of the Fermi level it is lowest (0.21) at the upper end of that range."]}, "run_times": {"this_property": ["Our DFT code, r²SCAN single point with density of states, 2 runs (11 atoms, 200 k-points, 1,134-point k-mesh for the density of states): 33 to 37 s each on 16 vCPUs (AMD EPYC).", "Of these, the runs added for the analysis of the shells (methods run: r²SCAN) used 8.8 vCPU-minutes.", "Of these, the runs added for the analysis of the Fermi level (methods run: r²SCAN) used 9.9 vCPU-minutes.", "A calculation may also rest on runs that weren't added for it."]}}